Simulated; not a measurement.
{"material": "amorphous Si₇₀N₃₀ at 2.268 g/cm³", "nominal_atomic_percent": {"N": 30.0, "Si": 70.0}, "how_its_cells_were_made": "Learned potentials (NEPs) cooled 6 melts of about 100 atoms (starting temperature 3100 to 3300 K) at 5.5 to 23 K/ps, at the stated density. Of several coolings of each, the amorphous one of lowest energy was annealed by the learned potential PET-MAD. The amorphous ones were 6 from NEP89. VASP, in r²SCAN+rVV10 without spin, then relaxed each glass's atoms at 0 K. Springs hindered gas molecules from forming while it was hot. The density is an input. So fast a quench leaves far more dangling bonds than a real film has, and the composition may really crystallise or unmix.", "cell": "Number 5 of 6. One cell's values scatter about the glass's.", "atoms_in_the_cell": {"N": 30, "Si": 70}, "structure": {"method": "A learned potential's quench, last relaxed in r²SCAN+rVV10 by our DFT code.", "cubic_cell_side_angstrom": 12.044, "positions_angstrom": {"N": [[3.66, 6.32, 2.34], [1.14, 6.5, 1.32], [10.95, 11.9, 3.85], [11.53, 4.85, 11.91], [4.83, 8.66, 1.08], [10.98, 5.45, 2.62], [0.97, 11.11, 2.01], [5.12, 11.38, 1.81], [1.01, 6.74, 4.05], [9.18, 5.78, 0.54], [10.1, 10.7, 1.4], [6.72, 6.2, 5.51], [1.18, 6.64, 10.55], [7.44, 9.76, 1.24], [1.32, 9.02, 0.13], [8.99, 9.78, 4.28], [6.89, 7.12, 0.3], [10.45, 10.93, 6.49], [8.4, 0.4, 5.07], [1.17, 3.73, 1.68], [2.13, 8.67, 2.82], [11.55, 9.25, 3.42], [8.31, 5.56, 3.32], [8.2, 6.04, 10.03], [9.11, 8.54, 11.42], [9.49, 7.96, 2.16], [10.36, 7.18, 4.71], [8.84, 2.67, 3.22], [7.88, 0.26, 2.21], [6.78, 8.07, 3.26]], "Si": [[6.51, 4.42, 5.71], [11.43, 8.01, 7.55], [1.72, 2.29, 7.79], [8.72, 4.31, 9.98], [11.8, 11.81, 10.41], [9.7, 11.28, 4.93], [10.03, 8.54, 3.71], [10.58, 4.26, 5.82], [9.24, 0.24, 1.04], [2.02, 9.83, 1.52], [0.35, 0.6, 4.66], [6.79, 6.4, 3.76], [5.01, 1.52, 10.32], [9.38, 11.9, 10.58], [7.81, 1.3, 3.63], [9.9, 2.47, 1.76], [0.93, 7.88, 9.32], [4.95, 5.21, 2.8], [9.89, 4.28, 12.03], [9.45, 6.21, 2.16], [11.51, 5.98, 4.19], [8.69, 1.25, 8.62], [10.08, 3.29, 8.22], [5.34, 1.02, 6.38], [0.16, 3.21, 9.32], [5.44, 1.69, 4.11], [8.6, 4.08, 4.26], [4.82, 11.12, 10.42], [11.41, 10.76, 2.58], [1.09, 0.09, 8.44], [6.0, 3.9, 1.12], [0.17, 5.13, 1.42], [5.69, 5.85, 11.93], [4.74, 5.61, 9.72], [0.94, 8.54, 4.09], [7.22, 9.56, 4.18], [0.62, 2.79, 5.67], [4.19, 2.27, 8.1], [4.28, 10.27, 0.73], [0.4, 1.83, 11.33], [2.08, 3.41, 0.12], [2.11, 6.9, 2.7], [7.54, 0.32, 6.63], [6.4, 9.61, 9.18], [4.51, 3.79, 4.62], [8.41, 6.9, 11.54], [6.48, 8.33, 1.47], [2.82, 8.66, 8.06], [1.01, 9.84, 10.66], [4.2, 0.81, 2.23], [0.19, 11.19, 6.53], [7.07, 2.63, 9.61], [4.8, 7.84, 9.15], [8.72, 9.66, 10.04], [1.76, 7.35, 12.03], [0.78, 4.94, 10.74], [7.34, 9.63, 6.83], [7.63, 7.05, 6.73], [1.67, 0.56, 2.65], [9.69, 9.71, 7.57], [9.99, 6.61, 6.34], [6.88, 6.26, 8.84], [6.77, 11.0, 2.28], [5.99, 3.97, 8.01], [9.13, 9.27, 1.01], [3.98, 7.14, 0.76], [2.77, 10.69, 9.31], [0.23, 2.24, 1.66], [4.26, 2.48, 0.4], [1.17, 9.06, 6.33]]}}, "density": {"method": "It's an input.", "g_per_cm3": 2.27}, "pressure": {"method": "The static pressure at that density, in r²SCAN+rVV10 by our DFT code.", "known_error": "It was within 1.5 GPa of VASP's in 19 films. It depends on the quench, and isn't a prediction of a deposited film's stress.", "gpa": -4.5}, "thermal_conductivity": {"method": "Calculated by the harmonic theory of Allen and Feldman, in r²SCAN+rVV10 without spin, by our plane-wave PAW DFT code. That relaxed the cell's atoms again at its volume, to 0.003 eV/Å, and found its force constants by perturbation theory, at 500 eV and the k-point (¼, ¼, ¼). They were interpolated to 4×4×4 wavevectors. The long-ranged forces of the Born charges are left out in this cell, where the filled and empty levels at that k-point, which may be a defect's, lie within 0.5 eV, and the levels there are smeared by 0.05 eV. A mode's diffusivity sums its couplings to the others by the heat flux, and we gave that sum's delta function a Gaussian's standard deviation of 1.3 meV, which is four spacings of the lower half of the modes. The modes have Bose–Einstein statistics, and the structure is frozen at every temperature. Anharmonicity, the long free paths of sound waves, any electrons' heat and a film's interfaces are left out.", "known_error": "It failed its check, and can read far too low. For 17 films of silicon nitride, silicon and carbon at room temperature, it gave a median 0.7 of the measured value, and 0.4 to 1.0 for eight in ten. It told them apart no better than one constant does. Hydrogenated silicon came out at a third of the measured value, and a bulk diamond-like carbon at under a tenth. Three carbon films read 0.8 to 1.5 at room temperature, and 0.4 to 0.9 at 100 K.", "cautions": ["Some of these results are doubtful; see the notes after them."], "at_300_k_w_per_m_k": 0.686, "along_x_y_and_z_at_300_k_w_per_m_k": [0.685, 0.719, 0.654], "by_temperature_w_per_m_k": {"100 K": 0.368, "150 K": 0.511, "200 K": 0.598, "250 K": 0.651, "300 K": 0.686, "400 K": 0.726, "500 K": 0.747, "600 K": 0.759}, "notes_on_the_results": {"cautions": ["In this cell, halving or doubling the Gaussian changes the value at 100 K by 11%."]}}, "notes_on_the_results": {"remarks": ["The cells that count have small voids, as 2% of their volume lies over 2.5 Å from any atom."]}, "run_times": ["r²SCAN+rVV10 relaxation, perturbation theory and Allen–Feldman sums in our DFT code (100 atoms): 677 s on 16 vCPUs (AMD EPYC)."]}